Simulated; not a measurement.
{"formula": "YPt9Al2", "space_group": "P4/mmm", "property": "optical response and colour of a metal", "method": {"name": "r²SCAN", "program": "dft", "known_error": "In our tests on 21 metals, its reflectance near 633 nm missed the measured one by 4 percentage points in the median, but by 19 to 28 in copper, TiN and AuAl₂, and in an earlier test by 38 in VN."}, "notes": ["The spectrum is that of independent particles, without local fields or spin–orbit coupling. The free electrons' damping isn't calculated, but taken as 0.1 eV. The transitions between bands are smeared by 0.1 eV, and their lifetimes, which would smooth peaks and dips, are left out.", "A reflectance is a flat surface's at normal incidence, and the colour is that of its mirror reflection in daylight. They and ε are means over polarisations. The film is free-standing and has that mean ε, and the sunlight is AM1.5G. The sphere is far smaller than the wavelength, and a value for a range is a mean over photon energy. The dip is the lowest clear local minimum from 390 to 750 nm, and its place is only rough.", "The lowest plasmon is taken as the first energy at which ε₁ rises through zero with an ε₂ under 2, or under 5 if that zero is sharp. The strongest peak of energy loss can lie far higher. Over 8 eV ε₁ often grazes zero, so the plasmon can be many eV wide, and another zero could have counted. Its energy hasn't been tested against measurement."], "values": {"unscreened_plasma_energy_of_free_electrons_eV": 3.76, "least_unscreened_plasma_energy_over_polarisations_eV": 2.9, "polarisation_of_plasmon_and_onset": "across c", "lowest_plasmon_eV": 20.66, "interband_onset_eV": null, "reflectance_percent": {"450 nm": 64, "550 nm": 59, "633 nm": 56, "650 nm": 54}, "permittivity_at_633_nm": {"ε1": 15, "ε2": 30}, "dip_in_reflectance": {"wavelength_nm": 740, "reflectance_percent": 50}, "interband_ε2": {"0.5 eV": 35, "0.75 eV": 46, "1 eV": 47, "1.25 eV": 28, "1.5 eV": 22, "2 eV": 32, "3 eV": 16, "5 eV": 8.4}, "colour_CIELAB": {"L*": 81, "a*": 0, "b*": -4, "C*": 4}, "sunlight_absorbed_by_an_opaque_piece_percent": 41, "daylight_through_a_10_nm_film_percent": 13, "width_of_hyperbolic_range_eV": 0.0, "absorption_of_a_small_sphere_in_water_um2_per_um3": {"400 to 700 nm": 9.8, "700 to 1350 nm": 4.7}, "mean_interband_ε2_from_800_to_2500_nm": 36}, "structure": {"cell": {"a": 3.975, "c": 11.813}, "sites": [["Y", "1a", 0, 0, 0], ["Pt", "1c", 0.5, 0.5, 0], ["Pt", "2e", 0, 0.5, 0.5], ["Pt", "2h", 0.5, 0.5, 0.3405], ["Pt", "4i", 0, 0.5, 0.1815], ["Al", "2g", 0, 0, 0.34]], "relaxed_in": "r²SCAN", "starting_structure": "a calculated one from the Alexandria database"}, "ground_state": {"method": "r²SCAN", "program": "dft", "energy_above_hull_meV_per_atom": 23, "magnetic_order": "none"}, "notes_on_the_results": {"notes": ["The free electrons' plasma energy is 3.76 eV (4.1 across c and 2.9 along c). The plasmon is given for light polarised across c, where the crystal conducts best. That polarisation's ε₁ first rises through zero at 0.62 eV, but with an ε₂ of 37 that is too damped to count as a plasmon. The lowest zero that is sharp, or has little loss, is the plasmon at 20.66 eV.", "Up to 8 eV, the mean ε₂ of the transitions between bands has local peaks of 52 at 0.9 eV and 34 at 2.1 eV. For light polarised across c, the ε₂ of the transitions between bands is already over 1 at 0.3 eV, the lowest energy that is looked at, so no onset is given. A clear window, in which it stays under 1 just above the plasmon, is looked for only where the plasmon lies under 5 eV.", "At 633 nm, depending on the polarisation, it reflects 57% across c and 54% along c, a contrast of 3 points.", "Between 0.5 and 5 eV, a small sphere of it in water absorbs with its most prominent peak at 1.56 eV, where its cross-section for each volume is 6.3 μm² per μm³ and ε is 2.9 + 21i for the polarisation that absorbs most. By 5 eV that cross-section has risen further, to 59. The sphere's plasmon needs ε₁ near −3.5 and a small ε₂.", "From 7.06 eV to 7.43 eV, ε₁ is negative for one polarisation and positive for another, and that is the widest of several such stretches. But to count as hyperbolic it has to be larger in size than ε₂ in both, and no such range is 0.05 eV wide. Within that stretch it comes nearest at 7.16 eV, where ε is −0.13 + 6.1i across c and 0.14 + 6.1i along c."]}, "run_times": {"this_property": ["r²SCAN single point with independent-particle optics (12 atoms, 324 k-points, 162-point k-mesh for the optics, 198 bands, k·p interpolation between the k-points): 4.5 min on 4 vCPUs (Intel Xeon)."]}}